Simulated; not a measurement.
{"material": "amorphous Ga₅Hf₅Te₉₀ oxide", "family": "optical oxide films and glasses", "design": {"base": "Te", "second": "Hf", "second_percent": 5, "third": "Ga", "third_percent": 5, "fourth": null, "fourth_percent": 0}, "nominal_atomic_percent": {"Ga": 1.68, "Hf": 1.68, "O": 66.39, "Te": 30.25}, "method": "One cell of this glass, which learned potentials quenched from the melt and DFT then relaxed. One cell's values scatter about the glass's. Springs kept the hot anions from pairing. So fast a quench leaves more disorder than a real glass has, and the composition may really crystallise or unmix. VASP then calculated the cells in r²SCAN+rVV10 at one k-point, without spin. A cell counts as relaxed if no force is over 0.15 eV/Å. A learned potential proposes how the ions follow a strain or a field, and directions in which it slides are pinned. That can leave one cell's modulus a fifth too high. The moduli are Voigt's averages, an upper bound. Neighbours are counted within 1.32 times the cation's usual distance to its three nearest anions, and their means are over the cations. The mean bond length averages each kind of bond's median. The formation energy is from the elements' crystals and molecules, whose runs had their own cutoff and k-meshes, with no correction. The electrons' responses are plain r²SCAN's. The spectrum is of independent electrons on a finer mesh, with the empty bands raised by HSE06's shift. Tauc's line is fitted where α is 30,000 to 200,000 per cm, and no gap is given where it ends well below the cells' lowest transitions. The index is at 633 nm, from ε∞ in a finite field, with that spectrum's dispersion.", "check_against_measurements": {"summary": "Against measurements on dense films and bulk glasses of oxides and oxynitrides, this method's mean error, and its root-mean-square error in a change, were: density 1% low and 5% (45 cases); Young's modulus 18% low and 21% (29 cases); index 1% high and 3% (34 cases); dielectric constant κ 3% low and 37% (76 cases); Tauc gap 13% low and 23% (31 cases, and 1 with no value). Over amorphous materials of all sorts, they were 1% high and 2% for 50 bond lengths, and 1% high and 13% for 53 coordination numbers. No formation energy or thermal conductivity was compared.", "properties": {"density": {"bar": "met", "least_change_taken_as_resolved": "12%"}, "Young's modulus": {"bar": "missed, with an error in a change of 21% (23% among films), against a bar of 11% and 64% for predicting no change", "least_change_taken_as_resolved": "26%"}, "refractive index": {"bar": "missed, with an error in a change of 4.1% among films, against a bar of 3.5% and 19% for predicting no change", "least_change_taken_as_resolved": "7%"}, "dielectric constant κ": {"bar": "missed, with an error in a change of 37% (45% among films), against a bar of 15% and 90% for predicting no change", "least_change_taken_as_resolved": "57%"}, "Tauc gap": {"bar": "missed, with an error in a change of 23%, against a bar of 9% and 39% for predicting no change", "least_change_taken_as_resolved": "26%"}, "mean bond length": {"bar": "missed, with an error in a change of 2.7% among films, against a bar of 2% and 22% for predicting no change", "least_change_taken_as_resolved": "4%"}, "mean coordination number": {"bar": "missed, with an error in a change of 13% (15% among films), against a bar of 10% and 69% for predicting no change", "least_change_taken_as_resolved": "17%"}}}, "atoms_in_the_cell": {"Ga": 2, "Hf": 1, "O": 67, "Te": 31}, "density_g_per_cm3": 5.756, "youngs_modulus_gpa": 50.419, "mean_coordination": 4.176, "mean_bond_length_angstrom": 1.965, "formation_energy_ev_per_atom": -1.212, "static_dielectric_constant": 23.45, "refractive_index": 2.206, "tauc_gap_ev": 3.447, "bulk_modulus_gpa": 35.739, "shear_modulus_gpa": 19.93, "electronic_dielectric_constant": 4.576, "hse06_gap_between_levels_at_gamma_ev": 3.527, "failures": [], "structure_from_the_learned_potential": {"cubic_cell_side_angstrom": 11.394, "positions_angstrom": {"Ga": [[5.177, 11.219, 3.932], [7.836, 0.981, 3.265]], "Hf": [[11.381, 5.644, 0.255]], "O": [[7.987, 1.089, 10.035], [9.656, 1.062, 3.871], [0.261, 0.324, 8.411], [7.354, 10.71, 7.689], [7.733, 5.111, 10.623], [7.31, 2.444, 4.427], [6.582, 4.846, 3.345], [0.851, 4.942, 2.1], [6.669, 10.929, 5.007], [0.444, 10.798, 5.788], [2.038, 10.631, 1.214], [6.536, 7.355, 8.193], [4.91, 0.037, 6.894], [5.467, 6.928, 5.426], [9.884, 9.301, 7.244], [9.233, 7.916, 3.729], [2.818, 7.339, 5.362], [4.644, 8.16, 0.85], [3.597, 0.116, 9.242], [9.553, 0.36, 6.555], [11.39, 3.28, 4.351], [2.126, 4.896, 8.292], [1.008, 5.252, 5.688], [1.654, 7.958, 7.673], [9.771, 5.189, 5.868], [4.016, 1.117, 4.649], [9.707, 7.091, 11.138], [4.115, 2.222, 7.731], [1.791, 4.535, 11.247], [4.356, 6.301, 10.104], [4.927, 10.172, 2.426], [10.169, 2.663, 7.857], [4.028, 0.887, 0.538], [11.022, 6.984, 1.853], [3.423, 6.005, 1.484], [0.89, 0.979, 3.195], [5.18, 2.519, 10.074], [5.933, 1.197, 2.752], [5.484, 4.864, 8.163], [4.821, 3.571, 1.171], [4.456, 9.504, 4.921], [9.305, 4.18, 3.29], [1.568, 1.887, 0.728], [4.351, 8.841, 8.719], [6.825, 7.593, 10.967], [5.293, 3.773, 5.721], [8.436, 1.645, 1.457], [2.053, 9.327, 3.674], [3.154, 4.805, 3.917], [6.411, 8.052, 3.388], [8.82, 4.73, 8.303], [7.775, 8.608, 5.787], [1.864, 9.44, 10.046], [8.18, 6.409, 1.975], [10.986, 9.579, 2.145], [7.867, 10.578, 2.625], [6.861, 2.46, 7.78], [0.999, 6.901, 10.379], [9.784, 4.329, 0.684], [1.386, 2.506, 9.36], [10.607, 6.81, 8.176], [0.079, 8.305, 5.35], [2.39, 2.844, 5.875], [10.742, 4.657, 9.877], [8.609, 9.164, 9.699], [10.57, 1.35, 10.909], [6.668, 10.999, 0.248]], "Te": [[2.564, 0.919, 2.008], [8.643, 0.256, 0.16], [8.226, 7.137, 9.767], [10.707, 4.914, 7.708], [0.399, 8.146, 9.108], [5.66, 3.196, 3.863], [2.663, 4.354, 1.941], [5.271, 6.483, 0.423], [2.826, 4.714, 5.828], [6.533, 9.582, 1.612], [10.802, 2.146, 2.849], [3.249, 1.083, 6.396], [9.069, 10.604, 8.464], [1.814, 8.934, 5.888], [2.752, 3.882, 9.694], [9.015, 3.775, 10.127], [8.087, 4.528, 1.874], [0.884, 0.886, 10.3], [4.76, 6.853, 8.241], [3.697, 9.865, 10.188], [1.365, 8.952, 1.978], [11.144, 1.404, 6.877], [5.593, 1.974, 0.544], [6.167, 9.756, 6.423], [7.578, 7.14, 4.598], [5.508, 1.181, 8.679], [10.898, 5.175, 4.309], [6.758, 4.154, 6.967], [9.457, 8.032, 1.752], [10.194, 9.916, 5.405], [4.365, 7.76, 4.101]]}}, "structure_relaxed_by_dft": {"cubic_cell_side_angstrom": 11.553, "positions_angstrom": {"Ga": [[5.248, 11.359, 3.961], [7.919, 0.972, 3.21]], "Hf": [[11.552, 5.757, 0.23]], "O": [[8.051, 1.009, 10.183], [9.749, 1.051, 3.838], [0.313, 0.38, 8.544], [7.488, 10.901, 7.737], [7.895, 5.239, 10.649], [7.508, 2.537, 4.25], [6.691, 4.938, 3.349], [0.967, 5.113, 2.067], [6.728, 11.119, 5.09], [0.504, 10.941, 5.94], [1.899, 10.768, 1.298], [6.567, 7.239, 8.262], [4.967, 0.046, 6.988], [5.473, 6.998, 5.529], [10.013, 9.477, 7.36], [9.298, 7.855, 3.804], [2.824, 7.463, 5.404], [4.828, 8.254, 0.855], [3.767, 0.073, 9.407], [9.792, 0.375, 6.627], [11.477, 3.311, 4.373], [2.088, 4.967, 8.414], [1.065, 5.2, 5.733], [1.703, 8.045, 7.782], [9.997, 5.27, 5.95], [4.051, 1.048, 4.703], [9.831, 7.246, 11.215], [4.148, 2.22, 7.835], [1.82, 4.64, 11.36], [4.421, 6.442, 10.257], [5.048, 10.243, 2.482], [10.36, 2.699, 7.997], [3.973, 0.859, 0.633], [11.062, 6.989, 1.857], [3.594, 6.05, 1.45], [0.817, 1.014, 3.26], [5.103, 2.446, 10.295], [5.982, 1.166, 2.782], [5.176, 4.935, 8.174], [5.058, 3.478, 1.316], [4.564, 9.613, 5.006], [9.456, 4.443, 3.324], [1.515, 1.899, 0.8], [4.575, 8.994, 8.962], [6.952, 7.721, 11.049], [5.5, 3.761, 5.771], [8.472, 1.614, 1.407], [2.064, 9.554, 3.796], [3.183, 4.852, 3.908], [6.492, 8.107, 3.515], [9.066, 4.832, 8.409], [7.829, 8.769, 5.864], [1.952, 9.583, 10.055], [8.213, 6.528, 1.833], [11.107, 9.593, 2.356], [7.94, 10.694, 2.678], [6.844, 2.704, 8.063], [0.997, 7.056, 10.533], [9.919, 4.478, 0.654], [1.411, 2.575, 9.531], [10.842, 6.909, 8.289], [0.118, 8.457, 5.499], [2.526, 2.856, 5.882], [10.931, 4.74, 10.019], [8.724, 9.354, 9.798], [10.726, 1.326, 10.991], [6.783, 10.985, 0.277]], "Te": [[2.491, 0.905, 2.05], [8.693, 0.2, 0.151], [8.388, 7.275, 9.893], [10.918, 5.019, 7.827], [0.45, 8.266, 9.209], [5.826, 3.286, 3.862], [2.732, 4.465, 1.908], [5.425, 6.59, 0.36], [2.882, 4.729, 5.811], [6.65, 9.635, 1.691], [10.913, 2.154, 2.89], [3.332, 1.076, 6.456], [9.166, 10.771, 8.579], [1.867, 9.041, 6.01], [2.748, 3.978, 9.803], [9.184, 3.904, 10.22], [8.253, 4.654, 1.895], [0.887, 0.936, 10.422], [4.752, 7.004, 8.392], [3.764, 9.991, 10.357], [1.35, 9.103, 2.144], [11.335, 1.46, 7.025], [5.604, 1.85, 0.598], [6.236, 9.982, 6.518], [7.623, 7.25, 4.783], [5.532, 1.253, 8.832], [11.08, 5.23, 4.386], [6.664, 4.351, 7.192], [9.55, 8.082, 1.868], [10.421, 10.105, 5.56], [4.437, 7.877, 4.2]]}}, "run_times": ["melt and quench on the learned potential PET-MAD-S 1.6 (with VASP's single points, to correct its pressure), 6 runs (99 to 101 atoms): 5,011 to 6,570 s each on 4 vCPUs (AMD EPYC, Intel Xeon).", "r²SCAN+rVV10 relaxation in VASP, 6 runs (99 to 101 atoms): 615 to 4,354 s each on 16 vCPUs (AMD EPYC, Intel Xeon).", "r²SCAN response to a field in VASP, 4 runs (101 atoms): 802 to 1,780 s each on 16 vCPUs (AMD EPYC, Intel Xeon).", "r²SCAN+rVV10 force constants in VASP, 4 runs (101 atoms): 1,060 to 1,456 s each on 16 vCPUs (AMD EPYC, Intel Xeon).", "r²SCAN+rVV10 elastic constants in VASP, 6 runs (99 to 101 atoms): 882 to 3,478 s each on 16 vCPUs (AMD EPYC, Intel Xeon).", "HSE06 levels in VASP, 4 runs (101 atoms): 155 to 244 s each on 16 vCPUs (AMD EPYC, Intel Xeon).", "r²SCAN optical spectrum in VASP, 4 runs (101 atoms): 380 to 1,371 s each on 16 vCPUs (AMD EPYC, Intel Xeon)."]}